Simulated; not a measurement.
{"formula": "C2H9N4O4P", "space_group": "Cc", "property": "effective masses", "method": {"name": "r²SCAN+rVV10 without spin–orbit coupling or phonons, as the bare bands' conductivity masses, averaged over each edge's carriers at 300 K", "program": "The DFT code and BoltzTraP2 26.3.1"}, "notes": ["A carrier's mass is the harmonic mean over directions.", "The distance to the next band is the least at one k-point, among the states within 0.1 eV of the edge.", "Values are capped at 50 mₑ. A heavier mass is only rough, and the interpolation's noise can make it far too light.", "Coordinates of k are in the reciprocal axes of the conventional cell.", "The remaining notes are on the crystal's structure and ground state.", "In a crystal of molecules, the gap in r²SCAN+rVV10 was typically 35 to 45% narrower than by G₀W₀ in our tests."], "values": {"electron_mass_mₑ": 4.9, "electron_masses_by_direction_mₑ": {"along a": 2.0, "along b": 9.9, "normal to the ab plane": "over 50"}, "electron_density_of_states_mass_mₑ": 13, "effective_density_of_conduction_states_at_300_K_per_cm3": 1.2e+21, "conduction_bottom_at": "near k = (0.68, 0, −0.21)", "distance_to_the_next_conduction_band_eV": 0.0, "hole_mass_mₑ": 8.5, "hole_masses_by_direction_mₑ": {"along b": 4.3, "along a": 10, "normal to the ab plane": "over 50"}, "hole_density_of_states_mass_mₑ": 11, "effective_density_of_valence_states_at_300_K_per_cm3": 8.7e+20, "valence_top_at": "zone-boundary point k = (0.5, 0.5, 0)", "distance_to_the_next_valence_band_eV": 0.0}, "structure": {"cell": {"a": 6.632, "b": 6.621, "c": 16.067, "beta": 97.04}, "sites": [["C", "4a", 0, 0.0232, 0], ["C", "4a", 0.2398, 0.4412, 0.0889], ["H", "4a", 0.0565, 0.091, 0.6177], ["H", "4a", 0.067, 0.3374, 0.173], ["H", "4a", 0.2513, 0.0583, 0.9398], ["H", "4a", 0.2195, 0.4139, 0.4452], ["H", "4a", 0.3019, 0.0167, 0.5426], ["H", "4a", 0.3299, 0.2898, 0.2001], ["H", "4a", 0.3777, 0.4008, 0.7834], ["H", "4a", 0.4219, 0.3572, 0.3851], ["H", "4a", 0.454, 0.0412, 0.3193], ["P", "4a", 0.2643, 0.2226, 0.7717], ["O", "4a", 0.0531, 0.2616, 0.7953], ["O", "4a", 0.0974, 0.4934, 0.5394], ["O", "4a", 0.2776, 0.1422, 0.6851], ["O", "4a", 0.3781, 0.0772, 0.841], ["N", "4a", 0.1969, 0.0256, 0.9947], ["N", "4a", 0.2135, 0.349, 0.1607], ["N", "4a", 0.3679, 0.4196, 0.4358], ["N", "4a", 0.4405, 0.4579, 0.0732]], "relaxed_in": "r²SCAN+rVV10", "starting_structure": "a measured one from the Crystallography Open Database"}, "ground_state": {"method": "r²SCAN+rVV10", "program": "dft", "energy_above_hull_meV_per_atom": 85, "magnetic_order": "none"}, "notes_on_the_results": {"notes": ["The conduction band comes within 0.02 eV of its bottom at the zone-boundary point k = (0.5, 0.5, 0) too.", "Electrons, whose edge lies at a point near k = (0.68, 0, −0.21): 2.00 mₑ along a, 9.94 along b and 77 normal to the ab plane, with a harmonic mean of 4.88. Their band comes within 0.02 eV of that edge at the zone-boundary point k = (0.5, 0.5, 0), where the gap counts as direct. Their density-of-states mass, with all bands and valleys, is 13.0 mₑ. At the edge's own wavevector, the next band lies 0.04 eV higher. Among the states within 0.1 eV of the edge, that vertical distance falls to zero.", "Holes, whose edge lies at the zone-boundary point k = (0.5, 0.5, 0): 4.28 mₑ along b, 10.0 along a and 55 normal to the ab plane, with a harmonic mean of 8.52. Their density-of-states mass, with all bands and valleys, is 10.7 mₑ. At the edge's own wavevector, the next band lies 0.18 eV lower. Among the states within 0.1 eV of the edge, that vertical distance falls to zero.", "The remaining notes are on the crystal's structure and ground state.", "Its volume ends 6% smaller than in the measured structure from which it began. The calculation leaves out thermal and zero-point expansion."], "on_the_method": {"known_error": "We have no test on crystals of molecules or on bands as narrow as its electrons' and holes', whose masses depend strongly on the functional, and whose real carriers often hop as small polarons."}}, "run_times": {"this_property": ["r²SCAN+rVV10 single point with band energies, 6 runs (40 atoms, 32 k-points): from 9 s (bands at 57 k-points) to 36 s (bands at 320 k-points) on 16 vCPUs (AMD EPYC), summing to 2.4 min.", "BoltzTraP2, band interpolation and Boltzmann transport (40 atoms, 8 bands, 571 irreducible k-points): 6 s on 4 vCPUs (Intel Xeon).", "Together these used 38 vCPU-minutes."]}}